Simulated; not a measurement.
{"formula": "LaCo3Ga2", "space_group": "P6/mmm", "property": "surface energy and work function", "of": {"face": "(1 0 -1 0)", "termination": "half a plane of Co, with Co at 1.08 Å beneath it as cut"}, "method": {"name": "r²SCAN on a slab", "program": "dft", "known_error": "In our r²SCAN tests on four faces of Fe and Ni, work functions were 0.25 to 1.0 eV too low, and Fe's mean surface energy matched measurement; other magnets' are untested."}, "notes": ["The slab was started in the crystal's magnetic order, and no other was tried at the face.", "The surface stress is rough: in our test on one face of a metal, it went from 0.8 to 1.9 N/m with the mesh and the thickness.", "The moments are sizes, for each element's outermost atoms, however deep those lie. Each is within a sphere whose radius is about 0.4 of its atom's shortest bond, so a change in that bond at the face changes the value by that alone.", "The cut leaves half of one plane on each side, and a face that ends in a whole plane can have very different values.", "The cut breaks 22.3 La–Co (3.11 to 3.28 Å), 11.1 Co–Co (2.50 Å), 11.1 Co–Ga (2.65 Å) and 11.1 La–Ga (3.12 Å) bonds per nm², for the two new faces together.", "The slab is bare and stoichiometric. A learned potential (PET-OMat) chose its cut and starting positions, from which r²SCAN relaxed it. A reconstruction may have been missed, and no other thickness was tried.", "The remaining notes are on the crystal's structure and ground state.", "r²SCAN puts the magnetic metals Cr, Fe and Co too low in energy beside many of their compounds, so one that has been made can seem unstable, most of all where that element is among its competing phases.", "r²SCAN can give a metal moments that are too large, or that the real one lacks, and can choose the wrong order."], "values": {"surface_energy_J_per_m2": 1.5, "work_function_eV": 3.57, "tensile_surface_stress_averaged_over_directions_N_per_m": 0.3, "outer_atoms_move_out_from_slab_middle_A": {"Co": -0.3}, "moment_within_spheres_of_topmost_atoms_μB": {"Co": 1.83}, "their_moment_within_spheres_in_the_crystal_μB": {"Co": 1.81}}, "structure": {"cell": {"a": 8.993, "c": 3.995}, "sites": [["La", "1a", 0, 0, 0], ["La", "2d", "1/3", "2/3", 0.5], ["Co", "3f", 0.5, 0, 0], ["Co", "6l", 0.1804, 0.3608, 0], ["Ga", "6k", 0.3066, 0, 0.5]], "relaxed_in": "r²SCAN", "starting_structure": "a calculated one from the Materials Project", "slab": {"atoms": 72, "thickness_A": 15.6, "surface_cell": {"a": 7.99, "b": 8.99, "gamma": 90.0}}}, "ground_state": {"method": "r²SCAN", "program": "dft", "energy_above_hull_meV_per_atom": 158, "magnetic_order": "antiferromagnetic"}, "notes_on_the_results": {"notes": ["Another cut of this face gives 1.47 J/m², as the mean of its two sides.", "The remaining notes are on the crystal's structure and ground state.", "Another structure of this formula, one built by analogy with a form of CeCo₃Ga₂, in space group P-62m, lies 12 meV per atom below the crystal."]}, "run_times": {"this_property": ["The learned potential PET-OMat, first guess at the structure, which DFT may not use (36 atoms): 12 s on 4 vCPUs (AMD EPYC).", "The learned potential PET-OMat, screening and relaxations of candidate slabs, 3 runs (at most 96 atoms): from 92 s (3 faces) to 1.9 min (1 face) on 16 vCPUs (AMD EPYC), summing to 5.0 min.", "r²SCAN relaxation in a fixed cell, 2 runs (72 atoms, spin-polarised, cell with vacuum): 6.8 min (25 k-points, 6 steps) and 17 min (15 k-points, 8 steps) on 16 vCPUs (AMD EPYC).", "r²SCAN single point, 3 runs (spin-polarised): from 3.4 min (36 atoms, 588 k-points) to 9.3 min (72 atoms, 49 k-points, cell with vacuum) on 16 vCPUs (AMD EPYC), summing to 19 min.", "r²SCAN relaxation in a fixed cell, 2 runs (72 atoms, spin-polarised, cell with vacuum): 28 s (25 k-points, 9 steps) and 36 s (15 k-points, 10 steps) on one H100 GPU.", "r²SCAN relaxation in a fixed cell, 2 runs (72 atoms, 25 k-points, spin-polarised, cell with vacuum): 4.4 min (7 steps) and 5.4 min (8 steps) on 16 vCPUs (AMD EPYC).", "r²SCAN single point, 2 runs (72 atoms, spin-polarised, cell with vacuum): 6.5 min (49 k-points) and 8.3 min (35 k-points) on 32 vCPUs (AMD EPYC).", "r²SCAN single point, 3 runs (spin-polarised): from 4 s (36 atoms, 441 k-points) to 11 s (36 atoms, 420 k-points) on one H100 GPU, summing to 23 s.", "r²SCAN single point, 2 runs (spin-polarised): 3.1 min (36 atoms, 441 k-points) and 6.2 min (72 atoms, 49 k-points, cell with vacuum) on 16 vCPUs.", "Together these used 26 vCPU-hours and 86 s of an H100.", "These runs were for 6 cuts of its faces together."]}}